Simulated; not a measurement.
{"formula": "KBaTaO4", "space_group": "I4mm", "property": "spin–orbit splittings at the band edges", "method": {"name": "r²SCAN with spin–orbit coupling", "program": "dft", "known_error": "In our tests on 11 semiconductors with no atom heavier than tellurium, r²SCAN's split-off energies were typically 5% under the measured ones (in Carrier and Wei, arXiv:cond-mat/0403409), while its gaps are usually too narrow, and its spin splittings have had only one test against measurement (Sakano et al., arXiv:1205.3005)."}, "notes": ["The bands, and so the gap, were made self-consistent with spin–orbit coupling, with no atom moved.", "Coordinates of k are in the reciprocal axes of the conventional cell.", "The remaining notes are on the crystal's structure and ground state.", "The gap in r²SCAN is typically 20 to 30% too narrow, by our tests."], "values": {"r²SCAN_gap_without_the_coupling_eV": 2.54, "r²SCAN_gap_with_the_coupling_eV": 2.53, "valence_top_at": "zone-boundary point k = (0.5, 0.5, 0)", "conduction_bottom_at": "Γ", "valence_spin_splitting_meV": 0, "valence_spin_splitting_coefficient_α_eV_Å": "under 0.05", "conduction_spin_splitting_meV": 0, "conduction_spin_splitting_coefficient_α_eV_Å": "under 0.05"}, "structure": {"cell": {"a": 4.019, "c": 13.487}, "sites": [["K", "2a", 0, 0, 0], ["Ba", "2a", 0, 0, 0.305], ["Ta", "2a", 0, 0, 0.6453], ["O", "2a", 0, 0, 0.504], ["O", "2a", 0, 0, 0.7964], ["O", "4b", 0, 0.5, 0.1531]], "relaxed_in": "r²SCAN", "starting_structure": "a calculated one from the Alexandria database"}, "ground_state": {"method": "r²SCAN", "program": "dft", "energy_above_hull_meV_per_atom": 0, "magnetic_order": "none"}, "notes_on_the_results": {"notes": ["Without the coupling, neither edge is a threefold level that lies clear of the other bands, so no split-off energy is given.", "Spins at the valence edge: the band's two branches lie within 1 meV of each other. Near the zone-boundary point k = (0.5, 0.5, 0) they have no splitting that is linear in k, or one with a coefficient under 0.05 eV Å. The fit gives about 0.029, which is too small to be resolved here.", "Spins at the conduction edge: the band's two branches lie within 1 meV of each other. Near Γ they have no splitting that is linear in k, or one with a coefficient under 0.05 eV Å."]}, "run_times": {"this_property": ["r²SCAN+SOC single point with band energies (7 atoms, 100 k-points, with a search for the band edges over many further k-points): 12 s on 16 vCPUs (Intel Xeon)."]}}